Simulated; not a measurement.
{"formula": "LiNb3O8", "space_group": "P2_1/c", "property": "infrared spectrum", "method": {"name": "r²SCAN, from the harmonic vibrations at Γ and the Born charges", "program": "dft", "known_error": "In our tests of r²SCAN on 200 measured infrared and Raman lines of 41 crystals, half of the frequencies were within 1.6% and nine in ten within 7%, soft ones worst, but no intensity was compared with a measurement."}, "notes": ["By symmetry, the optical modes are 36Ag + 36Bg, seen in Raman spectra alone; and 35Au + 34Bu, seen in infrared spectra alone.", "The lines are at their harmonic, transverse frequencies. Stability away from Γ wasn't calculated. Only some are described one by one, mostly the strongest. Intensities are areas, averaged over directions and for a mole of the formula as it's written. A relative one has the largest as 100, and is null where symmetry forbids the line. Brackets give the direction of the field that is absorbed. Only the main shares of the kinetic energy are given. A line with no motion named may still stretch bonds.", "The remaining notes are on the crystal's structure and ground state.", "In a wide-gap oxide of Ti, V, Nb, Ta, Mo or W, the gap in r²SCAN is typically 0 to 15% below the measured edge of absorption, by our tests."], "values": {"infrared_active_lines": 69, "strongest_line_cm-1": 569, "its_intensity_km_per_mol": 2647, "total_intensity_km_per_mol": 20420, "highest_polar_longitudinal_frequency_cm-1": 910, "lines": [{"frequency_cm-1": 61, "symmetry": "Bg", "relative_intensity": null, "raman_active": true, "kinetic_energy": "Nb 79%, O 20%"}, {"frequency_cm-1": 221, "symmetry": "Au (∥ b)", "relative_intensity": 48, "raman_active": false, "kinetic_energy": "O 49%, Nb 35%, Li 16%"}, {"frequency_cm-1": 235, "symmetry": "Au (∥ b)", "relative_intensity": 41, "raman_active": false, "kinetic_energy": "O 59%, Nb 37%"}, {"frequency_cm-1": 432, "symmetry": "Bu (⊥ b)", "relative_intensity": 37, "raman_active": false, "kinetic_energy": "O 81%, Nb 17%", "motion": "stretches Nb–O"}, {"frequency_cm-1": 534, "symmetry": "Au (∥ b)", "relative_intensity": 67, "raman_active": false, "kinetic_energy": "O 95%", "motion": "stretches Nb–O"}, {"frequency_cm-1": 546, "symmetry": "Bu (⊥ b)", "relative_intensity": 29, "raman_active": false, "kinetic_energy": "O 91%", "motion": "stretches Nb–O"}, {"frequency_cm-1": 569, "symmetry": "Bu (⊥ b)", "relative_intensity": 100, "raman_active": false, "kinetic_energy": "O 86%", "motion": "stretches Nb–O"}, {"frequency_cm-1": 628, "symmetry": "Bu (⊥ b)", "relative_intensity": 28, "raman_active": false, "kinetic_energy": "O 90%", "motion": "stretches Nb–O"}, {"frequency_cm-1": 681, "symmetry": "Bu (⊥ b)", "relative_intensity": 31, "raman_active": false, "kinetic_energy": "O 83%, Nb 17%", "motion": "stretches Nb–O"}, {"frequency_cm-1": 902, "symmetry": "Bg", "relative_intensity": null, "raman_active": true, "kinetic_energy": "O 95%", "motion": "stretches Nb–O"}], "all_absorbing_lines_cm-1": [74, 80, 129, 133, 155, 171, 173, 175, 183, 195, 199, 203, 206, 209, 210, 211, 221, 225, 227, 230, 235, 242, 247, 250, 261, 269, 273, 282, 302, 302, 311, 315, 324, 332, 332, 332, 337, 358, 372, 385, 392, 406, 408, 411, 420, 432, 444, 451, 471, 473, 487, 524, 526, 534, 546, 569, 571, 619, 620, 628, 635, 638, 681, 805, 821, 846, 860, 891, 900], "their_relative_intensities": [0, 6, 6, 0, 3, 1, 13, 18, 0, 5, 16, 0, 0, 2, 10, 23, 48, 2, 5, 23, 41, 13, 1, 10, 4, 11, 11, 3, 4, 0, 13, 15, 11, 0, 0, 5, 3, 0, 1, 0, 6, 0, 5, 0, 1, 37, 26, 21, 0, 6, 2, 7, 4, 67, 29, 100, 20, 8, 14, 28, 0, 22, 31, 1, 4, 0, 0, 0, 2]}, "structure": {"cell": {"a": 7.492, "b": 5.025, "c": 15.326, "beta": 107.31}, "sites": [["Li", "4e", 0.2395, 0.2426, 0.0794], ["Nb", "4e", 0.0189, 0.7417, 0.1648], ["Nb", "4e", 0.2516, 0.7453, 0.4257], ["Nb", "4e", 0.4912, 0.2336, 0.3314], ["O", "4e", 0.0003, 0.0626, 0.0986], ["O", "4e", 0.085, 0.584, 0.7838], ["O", "4e", 0.1479, 0.0668, 0.451], ["O", "4e", 0.2364, 0.5975, 0.155], ["O", "4e", 0.2789, 0.0813, 0.8451], ["O", "4e", 0.3527, 0.6032, 0.5395], ["O", "4e", 0.4143, 0.068, 0.2177], ["O", "4e", 0.4612, 0.578, 0.8994]], "relaxed_in": "r²SCAN", "starting_structure": "a measured one from the Crystallography Open Database"}, "ground_state": {"method": "r²SCAN", "program": "dft", "energy_above_hull_meV_per_atom": 0, "magnetic_order": "none"}, "notes_on_the_results": {"notes": ["The Born charges, as means over directions and each element's atoms, are 1.34 for Li, 6.70 for Nb and −2.68 for O."]}, "run_times": {"this_property": ["r²SCAN DFPT Γ-point phonons, permittivity and Born charges with their ground state (48 atoms, 18 k-points, 6×6×6 k-mesh for the field's response in a reduced basis): 1.7 h on 16 vCPUs (AMD EPYC)."]}}